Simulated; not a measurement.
{"formula": "C13H16O3", "space_group": "P2_1", "property": "spin–orbit splittings at the band edges", "method": {"name": "r²SCAN with spin–orbit coupling", "program": "dft", "known_error": "In our tests on 11 semiconductors with no atom heavier than tellurium, r²SCAN's split-off energies were typically 5% under the measured ones (in Carrier and Wei, arXiv:cond-mat/0403409), while its gaps are usually too narrow, and its spin splittings have had only one test against measurement (Sakano et al., arXiv:1205.3005)."}, "notes": ["The bands, and so the gap, were made self-consistent with spin–orbit coupling, with no atom moved.", "Coordinates of k are in the reciprocal axes of the conventional cell.", "The remaining notes are on the crystal's structure and ground state.", "In a crystal of molecules, the gap in r²SCAN+rVV10 was typically 35 to 45% narrower than by G₀W₀ in our tests."], "structure": {"cell": {"a": 8.067, "b": 6.196, "c": 10.927, "beta": 97.07}, "sites": [["C", "2a", 0.0351, 0.0043, 0.4463], ["C", "2a", 0.1188, 0.1884, 0.2589], ["C", "2a", 0.1686, 0.0263, 0.3611], ["C", "2a", 0.1896, 0.8677, 0.9802], ["C", "2a", 0.192, 0.8014, 0.3064], ["C", "2a", 0.2234, 1, 0.8834], ["C", "2a", 0.2641, 0.6655, 0.9963], ["C", "2a", 0.2852, 0.9737, 0.5704], ["C", "2a", 0.3241, 0.0856, 0.4519], ["C", "2a", 0.3302, 0.9314, 0.8002], ["C", "2a", 0.3626, 0.0686, 0.6918], ["C", "2a", 0.3734, 0.5965, 0.915], ["C", "2a", 0.405, 0.7285, 0.8178], ["H", "2a", 0.0011, 0.1387, 0.2065], ["H", "2a", 0.0753, 0.7458, 0.2549], ["H", "2a", 0.1011, 0.3491, 0.2951], ["H", "2a", 0.104, 0.9229, 0.0427], ["H", "2a", 0.1661, 0.1586, 0.8721], ["H", "2a", 0.2147, 0.1957, 0.1965], ["H", "2a", 0.2316, 0.6811, 0.3769], ["H", "2a", 0.238, 0.5619, 0.0717], ["H", "2a", 0.2593, 0.3765, 0.5009], ["H", "2a", 0.2869, 0.8119, 0.2435], ["H", "2a", 0.3164, 0.8024, 0.5667], ["H", "2a", 0.3171, 0.233, 0.7014], ["H", "2a", 0.4375, 0.0158, 0.4237], ["H", "2a", 0.4341, 0.4404, 0.9282], ["H", "2a", 0.489, 0.6739, 0.7538], ["H", "2a", 0.4968, 0.0764, 0.6857], ["O", "2a", 0.1153, 0.4992, 0.583], ["O", "2a", 0.1021, 0.9834, 0.5635], ["O", "2a", 0.3522, 0.309, 0.465]], "relaxed_in": "r²SCAN+rVV10", "starting_structure": "a measured one from the Crystallography Open Database"}, "values": {"r²SCAN_gap_without_the_coupling_eV": 4.7, "r²SCAN_gap_with_the_coupling_eV": 4.7, "valence_top_at": "zone-boundary point k = (0.5, 0, −0.5)", "conduction_bottom_at": "zone-boundary point k = (0.5, 0, −0.5)", "valence_spin_splitting_meV": 0, "valence_spin_splitting_coefficient_α_eV_Å": "under 0.05", "conduction_spin_splitting_meV": 0, "conduction_spin_splitting_coefficient_α_eV_Å": "under 0.05"}, "ground_state": {"method": "r²SCAN+rVV10", "program": "dft", "energy_above_hull_meV_per_atom": 141, "magnetic_order": "none"}, "notes_on_the_results": {"notes": ["Without the coupling, neither edge is a threefold level that lies clear of the other bands, so no split-off energy is given.", "Spins at the valence edge: the band's two branches lie within 1 meV of each other. Near the zone-boundary point k = (0.5, 0, −0.5) they have no splitting that is linear in k, or one with a coefficient under 0.05 eV Å.", "Spins at the conduction edge: the band's two branches lie within 1 meV of each other. Near the zone-boundary point k = (0.5, 0, −0.5) they have no splitting that is linear in k, or one with a coefficient under 0.05 eV Å.", "The remaining notes are on the crystal's structure and ground state.", "Its volume ends 6% smaller than in the measured structure from which it began. The calculation leaves out thermal and zero-point expansion."]}, "run_times": {"this_property": ["r²SCAN single point, 2 runs (64 atoms): 7 s (18 k-points) and 19 s (72 k-points) on 16 vCPUs (AMD EPYC).", "r²SCAN single point with band energies, 2 runs (64 atoms, 18 k-points): 20 s (bands at 35 k-points) and 32 s (bands at 54 k-points) on 16 vCPUs (AMD EPYC).", "r²SCAN+SOC single point with band energies (64 atoms, 18 k-points, with a search for the band edges over many further k-points): 2.3 min on 16 vCPUs (AMD EPYC).", "Together these used 58 vCPU-minutes."]}}